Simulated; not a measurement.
{"formula": "Cs4B9S9", "space_group": "P-1", "property": "surface energy and band edges", "of": {"face": "(1 0 0)", "termination": "Cs3S, with S at 0.44 Å beneath it as cut"}, "method": {"name": "r²SCAN on a slab, with HSE06 for the band edges that are marked so", "program": "dft", "known_error": "In our tests on ten faces, ionisation energies were on average 0.4 eV off in HSE06 and 0.8 in r²SCAN, and up to 1.1 and 1.7 too low (MgO), and seven faces' affinities 0.3 and 0.4 eV off on average, and up to 0.9 and 1.2; the surface energy is untested."}, "notes": ["The slab is bare and stoichiometric. A learned potential (PET-OMat) chose its cut and starting positions, from which r²SCAN relaxed it, with its middle held. A reconstruction may have been missed.", "The remaining notes are on the crystal's structure and ground state.", "The gap in r²SCAN is typically 20 to 30% too narrow, by our tests."], "caution": "Some of these results are doubtful; see the notes after them.", "structure": {"cell": {"a": 10.432, "b": 10.465, "c": 10.966, "alpha": 103.44, "beta": 92.16, "gamma": 109.7}, "sites": [["Cs", "2i", 0.0108, 0.1492, 0.3786], ["Cs", "2i", 0.3706, 0.1137, 0.13], ["Cs", "2i", 0.3821, 0.3156, 0.7594], ["Cs", "2i", 0.3787, 0.7445, 0.5297], ["B", "2i", 0.024, 0.3787, 0.8772], ["B", "2i", 0.0315, 0.6618, 0.98], ["B", "2i", 0.0413, 0.4906, 0.1456], ["B", "2i", 0.1332, 0.5615, 0.9179], ["B", "2i", 0.1395, 0.454, 0.0222], ["B", "2i", 0.1414, 0.628, 0.0843], ["B", "2i", 0.1793, 0.8522, 0.3007], ["B", "2i", 0.2302, 0.8237, 0.8565], ["B", "2i", 0.2574, 0.4288, 0.2501], ["S", "2i", 0.0107, 0.232, 0.7362], ["S", "2i", 0.0851, 0.8353, 0.9433], ["S", "2i", 0.1079, 0.4749, 0.2985], ["S", "2i", 0.2577, -0.0007, 0.4314], ["S", "2i", 0.2688, 0.6593, 0.8333], ["S", "2i", 0.2823, 0.776, 0.1935], ["S", "2i", 0.2864, 0.4115, 0.0812], ["S", "2i", 0.3296, 0.9651, 0.7981], ["S", "2i", 0.3697, 0.4067, 0.3607]], "relaxed_in": "r²SCAN", "starting_structure": "a measured one from the Crystallography Open Database", "slab": {"atoms": 132, "thickness_A": 29.2, "surface_cell": {"a": 10.46, "b": 10.97, "gamma": 103.4}}}, "values": {"surface_energy_J_per_m2": 0.11, "ionisation_energy_eV": 4.61, "electron_affinity_eV": 1.15, "ionisation_energy_hse06_eV": 5.05, "electron_affinity_hse06_eV": 0.93, "gap_at_face_eV": 3.46, "tensile_surface_stress_averaged_over_directions_N_per_m": 0.3, "outer_atoms_move_out_from_slab_middle_A": {"Cs": {"least": -0.3, "greatest": -0.01}, "S": -0.16}}, "ground_state": {"method": "r²SCAN", "program": "dft", "energy_above_hull_meV_per_atom": 0, "magnetic_order": "none"}, "notes_on_the_results": {"notes": ["The face is weakly bound and r²SCAN lacks long-range dispersion forces, so its surface energy may be too low.", "The cut breaks 12.5 Cs–S (3.60 to 3.97 Å) bonds per nm², besides 1.8 Cs–B (3.83 Å) contacts, for the two new faces together."]}, "run_times": {"this_property": ["The learned potential PET-OMat, first guess at the structure, which DFT may not use (44 atoms): 14 s on 4 vCPUs (AMD EPYC).", "The learned potential PET-OMat, screening and relaxations of candidate slabs, 4 runs: from 2.3 min (at most 128 atoms, 1 face) to 7.5 min (at most 128 atoms, 12 faces) on 16 vCPUs, summing to 17 min.", "r²SCAN relaxation in a fixed cell, 9 runs (4 k-points, cell with vacuum): from 31 s (44 atoms, 5 steps) to 1.8 min (88 atoms, 7 steps) on 16 vCPUs (Intel Xeon), summing to 11 min.", "r²SCAN single point, 16 runs: from 8 s (44 atoms, 12 k-points) to 2.0 min (132 atoms, 4 k-points, cell with vacuum) on 16 vCPUs, summing to 10 min.", "r²SCAN single point with band energies, 5 runs: from 10 s (44 atoms, 8 k-points, bands at 1 k-point) to 4.8 min (132 atoms, 4 k-points, bands at 14 k-points, cell with vacuum) on 16 vCPUs (Intel Xeon), summing to 11 min.", "HSE06 single point with band energies (44 atoms, 8 k-points, bands at 1 k-point): 34 s on 32 vCPUs (Intel Xeon).", "HSE06 single point, 4 runs (cell with vacuum): from 49 s (44 atoms, 4 k-points) to 3.8 min (88 atoms, 4 k-points) on 16 vCPUs, summing to 9.6 min.", "Together these used 16 vCPU-hours.", "These runs were for 5 cuts of its faces together."]}}